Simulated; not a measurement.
{"what": "The passage of one Hf atom through monolayer 1H-NbS₂ with no defect.", "series": ["Metals through monolayer 1H-NbS₂ with no defect (the metal changes)", "Hf through openings in monolayer 1H-NbS₂ (the opening changes)", "Hf through sheets with no defect (the sheet changes)"], "method": "Plane-wave PAW DFT in our DFT code, with a smooth cutoff about 330 eV, Gaussian smearing of 0.1 eV, a dipole correction and a search for lower electronic states at each minimum and top. Structures, and every value that names no other method, are from rev-vdW-DF2 on a shifted 2×2 k-mesh, at its own lattice constant. The values of r²SCAN+rVV10, RPBE are single points at those structures, and not their own minima or saddles. RPBE has no dispersion. In our tests r²SCAN+rVV10 made cells of this sheet magnetic with no guest, which is probably false and makes that method's values noisy. Each value under energies includes the change that rev-vdW-DF2 gave on a shifted 4×4 k-mesh. The periodic cell is neutral, with one guest, and the sheet free-standing, with no substrate, metal film or field. Energies are static, with no zero-point or thermal terms, and with collinear spin and no spin–orbit coupling.", "search": "The learned potential PET-MAD-S 1.6 proposed the structures: it dropped the atom on up to ten spots of each face (or of one, where they're alike) and put it at 16 random places in the sheet, all within 2.5 Å of the cell's middle, and relaxed 13 ways through, of which 2 had their minima relaxed in DFT. The minima and tops given here were then relaxed in rev-vdW-DF2, with every atom free and the cell fixed, the tops by a climbing elastic band. The atom was also dropped on any of the usual sites that those lacked in rev-vdW-DF2 itself. The path is the lowest over all those hops, which may be joined through copies by symmetry. Hops that looked far lower than the highest weren't climbed. No path was tried on which the atom stays behind in place of one of the sheet's, so a lower route may exist.", "lab_check": "The barriers are unchecked, as we found no measured one for a metal's passage through a known opening. Against related measurements, mostly on supported sheets or bulk crystals, r²SCAN+rVV10 missed two of our marks. Taking a top under the free atom's energy plus 0.3 eV as passable, it gave 4 of 5 reported outcomes (3 of them inferred with DFT's help), but not the only one that was blocked, Au at bilayer silica. For K on graphene it gave a binding 46% (0.46 eV) stronger, and a height just over 7% lower, than those on graphite, against marks of 25% and 7%. It met our marks on 6 bond lengths in graphene's holes (1.2% off on average; 4 are EXAFS fits of N-doped carbon powders) and on adatoms' sites and magnetism (5 of 6 right, but not Co's site).", "known_errors": "The search can miss a lower path or minimum. A second one, with other random starts and twice the effort, moved 5 of 58 random cases' barriers by over 0.1 eV: one down by 0.4 eV (53%), and four up by 8 to 14%. Another learned potential led DFT to a barrier over 0.1 eV lower in 2 of 27 (by 4 to 5%), and to such a deeper minimum in 1 of 28 (by 7% of its binding). Cells about twice as large moved 10 barriers by 0.05 eV on average (1.5% of their mean, but 45% of the smallest), and their binding energies by up to 7%, though the cases that depend most on the k-mesh weren't among them. In 4 cases VASP, on the same structures, differed by up to 0.02 eV in the barrier (at most 8%) and up to 0.13 eV in the binding energy (29% of that one).", "definitions": "A minimum counts if the guest has pulled none of the sheet's atoms from its place, or else only where no other was found. A landing is the lowest such one that an atom dropped from that side relaxed into, which can lie within the sheet, or at which the proposed paths stopped at over 2.1 Å from the middle on that side, if the way from there has the same top. A barrier is the path's top over that landing, so it leaves out the energy to get away again afterwards. The binding energy is the free atom's and the empty sheet's, less that of the deepest minimum that counts, which needn't lie on the path. A height is over the sheet's middle plane, as that lies about the atom. The solid metal is hcp Hf.", "empty_sheet": {"cell": "Nb16S32", "unstrained_lattice_constant_A": 3.332, "faces_are_alike": true, "widest_straight_channel_radius_to_the_nuclei_A": 1.91, "cell_moment_muB": {"rev-vdW-DF2": 0.0, "r²SCAN+rVV10": 0.0, "RPBE": 0.03}, "work_function_of_the_upper_face_eV": 6.26}, "free_atom_moment_muB": {"rev-vdW-DF2": 2.0, "r²SCAN+rVV10": 2.0, "RPBE": 2.0}, "energies": {"barrier_from_above_eV": {"rev-vdW-DF2": 3.04, "r²SCAN+rVV10": 3.29, "RPBE": 3.04}, "binding_energy_eV": {"rev-vdW-DF2": 7.72, "r²SCAN+rVV10": 7.52, "RPBE": 6.88}, "top_over_the_free_atom_eV": {"rev-vdW-DF2": -4.68, "r²SCAN+rVV10": -4.24, "RPBE": -3.84}, "deepest_minimum_over_the_solid_metal_eV": {"rev-vdW-DF2": -1.24}, "top_over_the_solid_metal_eV": {"rev-vdW-DF2": 1.8}}, "agreement": {"barrier_from_above": "The 3 functionals span 0.25 eV (8% of rev-vdW-DF2's value), and agree on the sign.", "binding_energy": "The 3 functionals span 0.84 eV (11% of rev-vdW-DF2's value), and agree on the sign.", "top_over_the_free_atom": "The 3 functionals span 0.84 eV (18% of rev-vdW-DF2's value), and agree on the sign."}, "rates": {"about": "log₁₀ of the passages a second of an atom at the upper landing, by Arrhenius's law with an assumed, and not calculated, attempt frequency of 10¹³ per second. It leaves out getting away on the far side, and the atom's leaving by easier ways.", "at_100_C": {"rev-vdW-DF2": -28.1, "r²SCAN+rVV10": -31.4, "RPBE": -28.1, "spread_in_decades": 3.4}, "at_400_C": {"rev-vdW-DF2": -9.8, "r²SCAN+rVV10": -11.6, "RPBE": -9.8, "spread_in_decades": 1.9}}, "landing_from_above": {"height_A": 2.46, "nearest_neighbours_A": {"S": [2.32, 2.32, 2.32], "Nb": [3.13, 3.13, 3.13]}, "guest_hirshfeld_moment_muB": 0.0, "guest_bader_charge_e": 1.63, "largest_move_of_a_sheet_atom_A": 0.26, "cell_moment_muB": {"rev-vdW-DF2": 0.0, "r²SCAN+rVV10": 1.23, "RPBE": 1.21}, "work_function_of_the_upper_face_eV": 5.16}, "top_of_the_path": {"height_A": 0.62, "nearest_neighbours_A": {"S": [2.38, 2.49, 2.52, 2.63, 2.72, 2.9], "Nb": [2.84, 3.02, 3.18, 3.3]}, "guest_hirshfeld_moment_muB": 0.0, "guest_bader_charge_e": 1.8, "sheet_bonds_opened": ["Nb–S from 2.47 to 3.09 Å", "Nb–S from 2.49 to 4.85 Å", "Nb–S from 2.49 to 4.42 Å", "Nb–S from 2.48 to 4.74 Å"], "sheet_bonds_made": ["Nb–S from 4.14 to 2.36 Å", "Nb–S from 5.32 to 2.67 Å"], "largest_move_of_a_sheet_atom_A": 2.23, "cell_moment_muB": {"rev-vdW-DF2": 0.0, "r²SCAN+rVV10": 1.49, "RPBE": 0.0}, "work_function_of_the_upper_face_eV": 5.79, "energy_of_bending_the_sheet_alone_eV": 6.45}, "path": {"about": "From above to below, in rev-vdW-DF2, without the finer mesh. Energies count from the landing from above, and the images' include the smearing's entropy.", "steps": [{"minimum_eV": 0.0, "height_A": 2.46, "nearest_neighbours_A": {"S": [2.32, 2.32, 2.32], "Nb": [3.13, 3.13, 3.13]}}, {"hop": "climbed", "top_eV": 3.07, "images_height_A": [2.46, 2.25, 1.58, 1.76, 1.51, 1.23, 0.62, -0.08, -0.84], "images_eV": [0.0, 1.07, 1.29, 1.71, 2.2, 2.85, 3.08, 1.65, 1.14], "images_cell_moment_muB": [0, 0, 0, 0, 0, 0, 0, 0, 0]}, {"minimum_eV": 1.13, "height_A": -0.84, "nearest_neighbours_A": {"S": [2.38, 2.41, 2.44, 2.6, 2.62], "Nb": [3.12, 3.14, 3.14, 3.46, 3.57]}}, {"hop": "not climbed, as it looked far lower than the highest"}, {"minimum_eV": 0.0, "height_A": -2.46, "nearest_neighbours_A": {"S": [2.32, 2.32, 2.32], "Nb": [3.13, 3.13, 3.13]}}], "higher_paths_tops_eV": [3.16]}, "structures": {"about": "Cartesian positions in Å, from rev-vdW-DF2, of the guest and of 24 of the sheet's atoms about its way.", "cell": [[13.329, 0.0, 0.0], [-6.664, 11.543, 0.0], [0.0, 0.0, 17.0]], "empty": ["Nb 0.02 1.92 0.00", "S 1.66 0.96 1.58", "S 1.66 0.96 -1.58", "Nb -1.67 4.81 0.00", "S -0.01 3.85 1.56", "S -0.01 3.85 -1.56", "Nb 1.66 -0.95 0.00", "S 3.32 -1.92 1.56", "S 3.32 -1.92 -1.56", "Nb 3.31 1.93 0.00", "Nb 1.68 4.79 0.00", "S 3.33 3.85 1.57", "S 3.33 3.85 -1.57", "S -3.34 -1.92 1.56", "S -3.34 -1.92 -1.56", "Nb -3.35 1.93 0.00", "S -1.67 0.96 1.55", "S -1.67 0.96 -1.55", "S -3.33 3.85 1.58", "S -3.33 3.85 -1.58", "Nb -0.02 -3.84 0.00", "Nb -1.66 -0.98 0.00", "S 0.00 -1.92 1.57", "S 0.00 -1.92 -1.57"], "landing_from_above": ["Hf 0.00 0.00 2.53", "Nb 0.00 1.95 0.09", "S 1.87 1.07 1.67", "S 1.64 0.95 -1.47", "Nb -1.66 4.79 0.00", "S 0.00 3.88 1.61", "S 0.00 3.81 -1.53", "Nb 1.69 -0.98 0.09", "S 3.36 -1.94 1.61", "S 3.30 -1.91 -1.54", "Nb 3.39 1.96 -0.04", "Nb 1.67 4.79 0.00", "S 3.38 3.88 1.53", "S 3.31 3.85 -1.61", "S -3.36 -1.94 1.61", "S -3.30 -1.91 -1.53", "Nb -3.39 1.96 -0.05", "S -1.87 1.08 1.67", "S -1.64 0.95 -1.47", "S -3.38 3.88 1.52", "S -3.31 3.86 -1.61", "Nb 0.00 -3.92 -0.04", "Nb -1.68 -0.97 0.09", "S 0.00 -2.16 1.67", "S 0.00 -1.89 -1.47"], "top_of_the_path": ["Hf -0.38 1.19 1.02", "Nb 1.22 3.53 0.97", "S 2.01 1.19 1.82", "S 1.31 1.25 -1.11", "Nb -1.78 4.78 0.39", "S -0.72 3.46 2.29", "S 0.01 3.93 -1.08", "Nb 1.80 -0.91 0.06", "S 3.35 -1.89 1.64", "S 3.29 -1.92 -1.56", "Nb 3.53 1.78 -0.26", "Nb 2.22 4.98 -1.10", "S 3.56 3.87 1.02", "S 3.77 3.64 -2.18", "S -3.57 -2.30 1.57", "S -3.37 -1.94 -1.67", "Nb -3.53 1.82 0.25", "S -2.40 0.51 2.08", "S -1.71 0.93 -1.08", "S -3.62 3.80 1.75", "S -3.24 3.75 -1.33", "Nb 0.00 -3.78 -0.05", "Nb -1.96 -1.23 0.13", "S 0.01 -1.63 1.62", "S -0.01 -1.74 -1.47"]}, "run_times": ["relaxation with rev-vdW-DF2 in our DFT code (3 atoms): 11 s on 8 vCPUs (AMD EPYC).", "starting structures, relaxed by the learned potential PET-MAD-S 1.6 (48 atoms): 43 s on 4 vCPUs (AMD EPYC).", "rev-vdW-DF2 relaxations in our DFT code, with searches for lower electronic states, 9 runs (48 to 49 atoms): 61 to 1,257 s each on 16 vCPUs (AMD EPYC, Intel Xeon).", "a search for resting places and paths, by the learned potential PET-MAD-S 1.6 (49 atoms): 693 s on 8 vCPUs (AMD EPYC).", "rev-vdW-DF2 climbing elastic band in our DFT code, with a search for lower electronic states at its top, 2 runs (49 atoms): 480 to 513 s each on 16 vCPUs (AMD EPYC).", "single points in our DFT code, with searches for lower electronic states, by rev-vdW-DF2, r²SCAN+rVV10, RPBE, 4 runs (1 to 49 atoms): 48 to 2,010 s each on 16 vCPUs (AMD EPYC, Intel Xeon).", "single points in our DFT code, with searches for lower electronic states, by rev-vdW-DF2 (48 atoms): 140 s on 16 vCPUs (AMD EPYC).", "rev-vdW-DF2 relaxation of the solid metal in our DFT code (2 atoms): 20 s on 8 vCPUs (Intel Xeon)."]}